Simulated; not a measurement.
{"formula": "YMn4Al8", "space_group": "I4/mmm", "property": "electric field gradients and quadrupole couplings", "method": {"name": "r²SCAN", "program": "dft", "known_error": "In our tests on 74 crystals, none a known magnet or with a U, 83 quadrupole couplings lay typically 10% from the measured ones, but small ones can be far off, and in four salts with nearly degenerate d orbitals Fe's Mössbauer splittings were mostly 1.6 to 3 times too large."}, "notes": ["The gradients are for atoms at rest. Vzz is the tensor's principal value of largest size. A coupling is the size of eQVzz/h, for the isotope's tabulated quadrupole moment Q (Stone, IAEA, INDC(NDS)-0833, 2021). A site's number counts its element's sites in the structure's order.", "The gradients are those of the magnetic state, whose order, uneven filling of the orbitals or slight distortion can give a site a gradient or an asymmetry that the structure's symmetry forbids. Where it makes a site's atoms differ, the largest is given. An NQR line leaves out the hyperfine field of that order, which would split it.", "The remaining notes are on the crystal's structure and ground state.", "A non-collinear magnetic order, of which none was calculated, may be lower.", "r²SCAN can give a metal moments that are too large, or that the real one lacks, and can choose the wrong order."], "caution": "Some of these results are doubtful; see the notes after them.", "structure": {"cell": {"a": 8.892, "c": 5.088}, "sites": [["Y", "2a", 0, 0, 0], ["Mn", "8f", 0.25, 0.25, 0.25], ["Al", "8i", 0.3421, 0, 0], ["Al", "8j", 0.2786, 0.5, 0]], "relaxed_in": "r²SCAN", "starting_structure": "a calculated one from the Materials Project"}, "values": {"sites": {"Y": {"Vzz_1e21_V_per_m2": 2.0, "asymmetry": 0.0}, "Mn": {"Vzz_1e21_V_per_m2": -3.09, "asymmetry": 0.44, "isotope": "55Mn", "quadrupole_coupling_size_MHz": 24.7, "highest_NQR_line_MHz": 7.15}, "Al1": {"Vzz_1e21_V_per_m2": -2.2, "asymmetry": 0.25, "Vzz_axis": "at right angles to c", "isotope": "27Al", "quadrupole_coupling_size_MHz": 7.8, "highest_NQR_line_MHz": 2.31}, "Al2": {"Vzz_1e21_V_per_m2": 3.09, "asymmetry": 0.8, "Vzz_axis": "at right angles to c", "isotope": "27Al", "quadrupole_coupling_size_MHz": 11.0, "highest_NQR_line_MHz": 2.99}}}, "ground_state": {"method": "r²SCAN", "program": "dft", "energy_above_hull_meV_per_atom": 0, "magnetic_order": "antiferromagnetic"}, "notes_on_the_results": {"notes": ["By Löwdin's projections, Al1's p orbital along the axis of Vzz holds 0.87 electrons, and the two across it 0.71 each on average; Al2's p orbital along the axis of Vzz holds 0.68 electrons, and the two across it 0.86 each on average. These counts move charge from anions to cations, so they compare only between sites with like neighbours, and to about 0.03 electron. So small an imbalance says little about the gradient.", "At Y and Mn, a coarser mesh of k-points may change the gradient by up to a quarter, or by 0.04 × 10²¹ V/m² where it is small.", "Where the asymmetry is near 1, Vzz's sign and axis say little.", "The remaining notes are on the crystal's structure and ground state.", "Against the structure on which the magnetic orders were first compared, the lowest one's relaxation strains the crystal by up to 2.3%."]}, "run_times": {"this_property": ["r²SCAN single point with electric field gradients, 2 runs (26 atoms, spin-polarised): 11 s (128 k-points) and 29 s (250 k-points) on 16 vCPUs (AMD EPYC).", "r²SCAN single point (26 atoms, 250 k-points, spin-polarised): 44 s on 16 vCPUs (AMD EPYC).", "Together these used 22 vCPU-minutes."]}}